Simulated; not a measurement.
{"material": "amorphous SiO₂/largely crystalline HfO₂ with an oxide layer of 50% Mg and 50% Nb, at 10.9×10¹⁴ cations/cm²", "family": "thinner and thicker dipole layers between amorphous silica and largely crystalline hafnia", "design": {"dopant": "Mg", "codopant": "Nb", "share": 50, "cations": 12}, "added_cations_1e14_per_cm2": {"Mg": 5.44, "Nb": 5.44}, "method": "Learned potentials made this structure. NEP89 quenched the two films, and PET-MAD relaxed them, and then, with every mass set to 25 u, melted the middle of the stack at 5000 K, held it at 3200 K for 4.5 ps, cooled it to 1400 K in 9 ps and then to 100 K, and relaxed it. r²SCAN at 500 eV (PAW, Γ point, dipole correction) then relaxed it for up to 12 steps, towards 0.12 eV/Å. Atoms tagged 0 stayed where the potentials put them, and those tagged 2 moved as one body. The undoped stacks' and crystalline oxides' values were calculated beforehand in the DFT code, with the same PAW files. A threshold shift is the vacuum step of a blank, which is the same stack with a layer of HfO₂, less this stack's. The blank's layer has as many cations as this one. What HSE06 adds to the blank is taken from a blank with eight. No cell was tested for whether bonds still join the silica to the hafnia.", "check_against_measurements": "At this dose the method failed its check. With La, Al and Y, mean shifts from the blank were 0.37 V off, where predicting no shift gives 0.29, though the three came out in the measured order. From the stack with no layer, which wasn't the check's zero, they were 0.20 V off. The measured values were interpolated or scaled from other doses, and the other elements and quantities are unchecked at this one. Measured with Mg alone, in other stacks: −0.2 V (Ritzenthaler et al., ICICDT 2015) and −0.5 V (Sato et al., VLSI Symposium 2008), both at unknown doses. No measured shift was compared for Nb.", "limits": "There is no silicon channel, gate metal or fixed charge, and the layer was put at the interface by hand. The potentials have no explicit long-range electrostatics. PET-MAD's energies favour large dipoles more than r²SCAN's do, so it probably exaggerates differences between layers. The slab's free faces can set its gap. The melt's height is fixed by an assumed volume for each oxide, which the added thickness mostly repeats.", "note": "This is one small glass. Its step scatters from glass to glass by 0.6 to 1.2 V, depending on the layer, so only the mean of many is a prediction. A state's shares are as the DFT code divides it among the atoms, and another division would give other shares.", "zero_of_the_shifts": "The blank only adds HfO₂ to HfO₂, which should shift nothing, yet its vacuum step lies 0.41 ± 0.05 V from that of the stack with no layer, for an unknown cause. So the zero of these shifts is unsure by about that much, and those from the blank were mostly more negative than the measured ones. This layer's mean shift is negative from the blank and positive from the stack with no layer, so the calculation doesn't show which way it moves a threshold.", "threshold_shift_of_all_cells_V": {"mean": -0.16, "standard_error": 0.075, "cells": 128, "mean_from_the_stack_with_no_layer": 0.25}, "r2SCAN": {"vacuum_step_hafnia_less_silica_eV": -0.791, "slab_gap_eV": 3.519, "highest_filled_state_shares": {"O": 0.94, "Si": 0.0, "Hf": 0.05, "Mg": 0.01, "Nb": 0.0}, "lowest_empty_state_shares": {"O": 0.3, "Si": 0.0, "Hf": 0.02, "Mg": 0.01, "Nb": 0.67}, "threshold_shift_V": -1.069, "largest_force_left_eV_per_angstrom": 0.078, "dopants": {"Mg": {"effective_coordination_number": 4.44, "oxygen_bond_angstrom": 2.043, "share_of_its_oxygens_on_Si": 0.24, "share_of_its_oxygens_on_Hf": 0.56}, "Nb": {"effective_coordination_number": 4.73, "oxygen_bond_angstrom": 1.94, "share_of_its_oxygens_on_Si": 0.0, "share_of_its_oxygens_on_Hf": 0.55}}, "Si_O_Si_bridges": 46, "oxygens_on_one_Si": 4, "O_O_bonds": 0}, "structure_from_the_learned_potentials": {"cell_angstrom": [10.5, 10.5, 30.0], "elements": "O Si O O O O Si O O O Si O O Si O O Si Si Si O O Si O O O Si Si O Si O O O Si O O Si Si O O Si O Si O Si O O O O Si Si O O Si O O Si O O Si O O O O O O O Si O O O Si O O O Hf O O O O O Hf O O Hf O O Hf O O O Hf O O O Hf O O O Hf O Hf O O O O O O O O O O O Hf O O Hf Hf Hf O O Hf O O Hf Hf Hf Hf Hf Hf Hf O O O Hf Hf Hf O O O O O O Hf O Mg Nb O O Mg O Mg O O O O O O Nb O O O Mg Nb O O Nb O Mg Mg O O O Nb O Nb O O", "tags": "010010001011001101110100101100110100100110001000000100100001011101101111112212221112112212212112212111222112122222112122222121222111111121111212111111111111111111111111111111111", "positions_angstrom": [[7.891, 5.193, 6.39], [9.335, 1.89, 10.441], [6.822, 0.282, 8.12], [1.609, 0.13, 8.071], [1.816, 3.728, 11.94], [0.536, 1.276, 5.949], [8.693, 3.921, 7.054], [8.406, 7.182, 8.092], [2.03, 1.206, 10.256], [0.491, 7.145, 7.984], [8.796, 4.688, 10.158], [7.826, 1.705, 9.939], [2.058, 3.404, 5.44], [9.74, 7.282, 9.03], [9.654, 6.081, 10.144], [7.021, 9.234, 10.154], [4.563, 2.6, 8.329], [2.22, 7.926, 11.352], [4.278, 6.773, 13.239], [7.23, 4.791, 10.618], [5.439, 8.671, 7.824], [10.129, 9.518, 11.18], [3.94, 5.146, 5.302], [1.858, 6.798, 5.711], [3.216, 5.297, 10.275], [4.308, 0.776, 6.0], [6.3, 6.084, 10.949], [1.168, 9.146, 11.616], [6.03, 9.64, 8.974], [7.02, 7.79, 5.917], [6.338, 9.076, 12.767], [3.578, 0.796, 12.096], [7.302, 1.797, 8.386], [9.912, 8.743, 9.757], [4.41, 7.724, 5.556], [0.564, 7.515, 6.388], [7.396, 8.683, 11.65], [9.622, 7.086, 5.76], [4.414, 2.258, 5.252], [2.374, 5.151, 11.7], [10.029, 0.683, 11.323], [1.221, 1.483, 8.873], [6.127, 2.892, 8.427], [3.434, 6.524, 6.038], [5.372, 6.044, 12.281], [3.928, 3.719, 7.374], [5.436, 10.142, 5.643], [4.317, 1.161, 7.592], [8.194, 6.815, 6.511], [3.628, 3.622, 5.786], [8.135, 2.38, 7.102], [3.496, 8.075, 12.431], [0.884, 2.815, 6.37], [3.536, 6.479, 7.648], [10.154, 1.658, 9.077], [1.424, 10.497, 6.449], [8.848, 4.271, 8.615], [2.868, 0.084, 5.712], [5.616, 8.594, 6.207], [9.476, 3.424, 10.985], [0.703, 9.109, 6.13], [7.457, 7.115, 11.341], [10.456, 2.209, 13.559], [4.703, 10.306, 9.865], [10.112, 3.799, 6.281], [4.125, 2.41, 9.869], [3.746, 6.517, 9.284], [1.507, 2.741, 7.886], [5.348, 6.531, 9.686], [8.9, 9.087, 12.117], [3.711, 0.966, 10.503], [2.934, 7.836, 9.883], [8.34, 2.489, 15.563], [6.435, 3.106, 20.354], [10.139, 0.5, 23.219], [8.392, 9.884, 22.932], [0.993, 3.739, 20.014], [6.64, 9.562, 24.744], [8.39, 7.16, 22.74], [8.387, 1.911, 22.733], [10.18, 4.992, 19.218], [6.486, 5.9, 21.058], [3.143, 5.56, 13.235], [4.889, 8.414, 24.321], [8.492, 8.672, 18.818], [6.59, 8.473, 20.507], [1.388, 8.416, 24.325], [1.388, 4.638, 22.935], [8.859, 3.276, 19.184], [4.888, 9.885, 22.929], [8.388, 3.162, 24.319], [10.419, 2.886, 16.946], [8.39, 4.635, 22.932], [3.168, 5.974, 21.109], [8.373, 7.5, 20.593], [3.14, 1.869, 24.688], [3.144, 7.12, 24.697], [0.232, 5.098, 14.797], [6.639, 5.749, 23.223], [10.123, 8.612, 20.826], [10.021, 9.996, 19.14], [4.926, 5.691, 18.82], [4.887, 4.637, 22.933], [6.636, 7.121, 24.692], [6.638, 1.87, 24.686], [8.308, 5.915, 19.331], [1.578, 6.211, 19.037], [4.885, 7.162, 22.737], [1.752, 2.971, 15.267], [4.887, 1.911, 22.732], [10.135, 1.868, 24.691], [1.388, 9.886, 22.932], [3.138, 0.5, 23.217], [1.386, 7.164, 22.742], [3.127, 8.49, 20.558], [8.18, 1.953, 20.66], [8.39, 8.414, 24.323], [4.626, 7.105, 16.94], [3.138, 9.562, 24.745], [1.385, 1.913, 22.735], [4.887, 3.162, 24.318], [10.14, 9.56, 24.748], [10.136, 7.118, 24.701], [1.415, 7.505, 20.63], [10.138, 5.752, 23.226], [1.655, 1.978, 20.567], [1.387, 3.164, 24.321], [6.641, 0.498, 23.217], [3.138, 5.752, 23.225], [6.528, 9.443, 18.542], [3.044, 8.448, 17.104], [2.662, 3.702, 17.782], [6.657, 0.729, 21.214], [8.592, 1.855, 17.474], [6.685, 4.736, 19.229], [4.82, 7.21, 20.556], [6.638, 4.31, 24.746], [10.192, 6.02, 21.011], [0.301, 7.672, 15.799], [6.773, 0.609, 16.978], [10.304, 5.936, 17.413], [10.138, 4.309, 24.748], [4.871, 1.596, 20.57], [3.137, 4.31, 24.748], [6.505, 8.57, 14.794], [5.264, 1.135, 15.988], [5.178, 10.324, 14.729], [4.883, 8.168, 18.742], [4.56, 9.849, 12.951], [8.068, 0.67, 19.156], [3.249, 9.599, 18.843], [3.13, 0.637, 21.142], [8.371, 4.703, 14.596], [6.74, 3.378, 17.565], [6.185, 8.424, 16.741], [1.574, 1.083, 18.731], [1.074, 8.705, 18.707], [1.915, 2.289, 17.094], [5.4, 5.34, 15.935], [2.716, 6.118, 16.416], [1.463, 6.528, 11.65], [2.935, 4.723, 19.538], [1.416, 7.304, 17.22], [4.964, 0.291, 19.027], [9.825, 0.346, 17.351], [6.835, 4.224, 15.837], [8.223, 7.56, 14.858], [1.52, 1.907, 12.326], [2.213, 4.889, 14.976], [4.766, 7.442, 14.591], [3.482, 2.985, 20.252], [7.84, 5.613, 16.83], [10.055, 3.265, 14.946], [5.612, 2.718, 15.117], [9.225, 6.299, 15.65], [3.483, 1.189, 16.659], [10.159, 0.974, 20.837]]}, "structure_after_r2SCAN": {"cell_angstrom": [10.5, 10.5, 30.0], "elements": "O Si O O O O Si O O O Si O O Si O O Si Si Si O O Si O O O Si Si O Si O O O Si O O Si Si O O Si O Si O Si O O O O Si Si O O Si O O Si O O Si O O O O O O O Si O O O Si O O O Hf O O O O O Hf O O Hf O O Hf O O O Hf O O O Hf O O O Hf O Hf O O O O O O O O O O O Hf O O Hf Hf Hf O O Hf O O Hf Hf Hf Hf Hf Hf Hf O O O Hf Hf Hf O O O O O O Hf O Mg Nb O O Mg O Mg O O O O O O Nb O O O Mg Nb O O Nb O Mg Mg O O O Nb O Nb O O", "tags": "010010001011001101110100101100110100100110001000000100100001011101101111112212221112112212212112212111222112122222112122222121222111111121111212111111111111111111111111111111111", "positions_angstrom": [[7.891, 5.193, 6.39], [9.343, 1.875, 10.44], [6.822, 0.282, 8.12], [1.609, 0.13, 8.071], [1.858, 3.667, 11.876], [0.536, 1.276, 5.949], [8.693, 3.921, 7.054], [8.406, 7.182, 8.092], [2.062, 1.16, 10.224], [0.491, 7.145, 7.984], [8.819, 4.669, 10.158], [7.829, 1.743, 9.924], [2.058, 3.404, 5.44], [9.74, 7.282, 9.03], [9.667, 6.069, 10.132], [7.058, 9.237, 10.123], [4.563, 2.6, 8.329], [2.221, 7.885, 11.317], [4.294, 6.692, 13.12], [7.244, 4.745, 10.587], [5.439, 8.671, 7.824], [10.126, 9.466, 11.163], [3.94, 5.146, 5.302], [1.858, 6.798, 5.711], [3.216, 5.25, 10.181], [4.308, 0.776, 6.0], [6.322, 6.042, 10.861], [1.174, 9.098, 11.578], [6.03, 9.64, 8.974], [7.02, 7.79, 5.917], [6.367, 9.033, 12.706], [3.64, 0.797, 12.107], [7.302, 1.797, 8.386], [9.902, 8.73, 9.727], [4.41, 7.724, 5.556], [0.564, 7.515, 6.388], [7.43, 8.64, 11.594], [9.622, 7.086, 5.76], [4.414, 2.258, 5.252], [2.381, 5.099, 11.598], [9.887, 0.561, 11.206], [1.221, 1.483, 8.873], [6.127, 2.892, 8.427], [3.434, 6.524, 6.038], [5.389, 5.979, 12.174], [3.928, 3.719, 7.374], [5.436, 10.142, 5.643], [4.317, 1.161, 7.592], [8.194, 6.815, 6.511], [3.628, 3.622, 5.786], [8.135, 2.38, 7.102], [3.504, 8.018, 12.392], [0.884, 2.815, 6.37], [3.536, 6.479, 7.648], [10.164, 1.702, 9.068], [1.424, 10.497, 6.449], [8.848, 4.271, 8.615], [2.868, 0.084, 5.712], [5.616, 8.594, 6.207], [9.484, 3.413, 10.991], [0.703, 9.109, 6.13], [7.463, 7.084, 11.248], [10.49, 1.905, 13.187], [4.715, 10.289, 9.872], [10.112, 3.799, 6.281], [4.144, 2.397, 9.873], [3.76, 6.5, 9.257], [1.507, 2.741, 7.886], [5.367, 6.494, 9.611], [8.937, 8.951, 12.117], [3.704, 0.952, 10.494], [2.96, 7.814, 9.861], [8.356, 2.144, 15.095], [6.546, 2.774, 19.825], [10.257, 0.091, 22.701], [8.509, 9.474, 22.414], [1.053, 3.333, 19.5], [6.757, 9.152, 24.226], [8.508, 6.751, 22.222], [8.505, 1.501, 22.214], [10.265, 4.631, 18.745], [6.587, 5.507, 20.528], [3.177, 5.48, 13.095], [5.006, 8.005, 23.803], [8.63, 8.322, 18.371], [6.715, 8.097, 20.057], [1.506, 8.007, 23.806], [1.505, 4.228, 22.416], [8.894, 2.947, 18.649], [5.006, 9.476, 22.411], [8.506, 2.752, 23.8], [10.48, 2.583, 16.424], [8.507, 4.226, 22.414], [3.285, 5.581, 20.587], [8.489, 7.133, 20.135], [3.258, 1.46, 24.17], [3.261, 6.711, 24.179], [0.259, 4.79, 14.422], [6.756, 5.34, 22.705], [10.234, 8.25, 20.388], [10.129, 9.654, 18.715], [5.089, 5.432, 18.287], [5.004, 4.227, 22.415], [6.753, 6.712, 24.174], [6.755, 1.46, 24.168], [8.434, 5.57, 18.89], [1.651, 5.851, 18.546], [5.002, 6.752, 22.219], [1.897, 2.589, 14.708], [5.004, 1.501, 22.214], [10.253, 1.459, 24.173], [1.506, 9.476, 22.414], [3.256, 0.091, 22.699], [1.503, 6.754, 22.224], [3.202, 8.113, 20.144], [8.259, 1.624, 20.167], [8.508, 8.004, 23.805], [4.703, 6.827, 16.581], [3.255, 9.153, 24.226], [1.503, 1.504, 22.216], [5.005, 2.752, 23.8], [10.258, 9.151, 24.23], [10.254, 6.709, 24.182], [1.516, 7.133, 20.16], [10.256, 5.342, 22.708], [1.771, 1.612, 20.09], [1.504, 2.754, 23.802], [6.758, 0.089, 22.698], [3.255, 5.342, 22.707], [6.692, 9.098, 18.143], [3.107, 8.155, 16.693], [2.661, 3.396, 17.259], [6.742, 0.362, 20.668], [8.698, 1.45, 16.981], [6.85, 4.378, 18.612], [4.934, 6.831, 20.069], [6.755, 3.9, 24.228], [10.318, 5.622, 20.534], [0.358, 7.322, 15.352], [7.102, 0.089, 16.508], [10.324, 5.666, 16.995], [10.256, 3.899, 24.23], [4.995, 1.312, 20.029], [3.254, 3.9, 24.23], [6.642, 8.458, 14.652], [5.422, 0.931, 16.008], [5.22, 10.08, 14.796], [4.916, 7.994, 18.37], [4.594, 9.807, 12.971], [8.232, 0.313, 18.705], [3.313, 9.314, 18.445], [3.298, 0.258, 20.567], [8.368, 4.408, 14.172], [6.576, 2.792, 17.06], [6.418, 7.942, 16.51], [1.715, 0.722, 18.271], [1.16, 8.359, 18.271], [1.952, 1.93, 16.633], [5.478, 5.03, 15.461], [2.797, 5.811, 16.035], [1.472, 6.476, 11.576], [2.985, 4.366, 19.031], [1.494, 7.01, 16.774], [5.134, 0.189, 18.265], [10.026, 0.032, 16.908], [6.804, 3.811, 15.32], [8.232, 7.199, 14.627], [1.958, 1.965, 12.743], [2.248, 4.559, 14.664], [4.844, 7.321, 14.46], [3.574, 2.662, 19.764], [7.896, 4.915, 16.551], [10.02, 2.985, 14.504], [5.631, 2.306, 14.741], [9.259, 5.924, 15.314], [3.499, 0.928, 16.25], [10.283, 0.612, 20.355]]}, "run_times": ["melt and quench of 2 cells with the learned potential PET-MAD, 64 runs (177 atoms): 2,523 to 6,088 s each on 4 vCPUs (AMD EPYC, Intel Xeon).", "r²SCAN relaxation, 128 runs (177 atoms): 108 to 919 s each on 16 vCPUs (AMD EPYC, Intel Xeon).", "HSE06 single point, 4 runs (177 atoms): 481 to 632 s each on 16 vCPUs (AMD EPYC)."]}